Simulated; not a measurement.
{"formula": "C4H10Sb", "space_group": "P-1", "property": "Mössbauer parameters", "of": {"nucleus": "121Sb"}, "method": {"name": "r²SCAN+rVV10", "program": "dft", "known_error": "In our tests its isomer shifts missed 16 measured ones by 0.5 mm/s on average, and its quadrupole couplings missed 83 measured ones of various elements, three of them Sb's, by 10% in the median."}, "notes": ["The parameters are for atoms at rest. Velocities are for the γ ray of 37.13 keV. The coupling is eQVzz, for the ground level's tabulated quadrupole moment Q of −543 mb (Stone, IAEA, INDC(NDS)-0833, 2021). A site's number counts its element's sites in the structure's order.", "The isomer shift is against InSb, from the density at the nucleus by a straight line that is fitted to the measured shifts of 16 sites. In our tests that line put InSb itself at +0.47 mm/s, and not at zero. How well it ranks similar crystals hasn't been tested.", "Spin–orbit coupling is left out, which can move the gradients at and beside Sb. In our tests it moved some heavy elements' by next to nothing, and Bi's in Bi₂Se₃ by over half."], "caution": "The crystal's structure or ground state is in some doubt; see the notes after the results.", "structure": {"cell": {"a": 6.341, "b": 8.704, "c": 11.503, "alpha": 109.9, "beta": 92.09, "gamma": 100.67}, "sites": [["C", "2i", 0.1079, 0.2224, 0.0238], ["C", "2i", 0.1771, 0.6631, 0.4776], ["C", "2i", 0.2168, 0.1522, 0.3416], ["C", "2i", 0.2427, 0.1535, 0.9192], ["C", "2i", 0.2696, 0.8164, 0.4464], ["C", "2i", 0.292, 0.6129, 0.7924], ["C", "2i", 0.3132, 0.5053, 0.8703], ["C", "2i", 0.3384, 0.0275, 0.261], ["Sb", "2i", 0.221, 0.2388, 0.7612], ["Sb", "2i", 0.2341, 0.7668, 0.2471], ["H", "2i", 0.065, 0.8202, 0.0067], ["H", "2i", 0.0036, 0.6202, 0.4492], ["H", "2i", 0.0475, 0.126, 0.3048], ["H", "2i", 0.1421, 0.359, 0.0601], ["H", "2i", 0.1238, 0.598, 0.7575], ["H", "2i", 0.1396, 0.1824, 0.1021], ["H", "2i", 0.1928, 0.9204, 0.4927], ["H", "2i", 0.2009, 0.017, 0.8806], ["H", "2i", 0.2195, 0.1523, 0.4367], ["H", "2i", 0.2164, 0.5335, 0.9486], ["H", "2i", 0.2007, 0.6888, 0.5777], ["H", "2i", 0.2537, 0.5586, 0.4317], ["H", "2i", 0.2882, 0.2796, 0.3473], ["H", "2i", 0.3311, 0.0263, 0.1656], ["H", "2i", 0.3526, 0.7459, 0.8461], ["H", "2i", 0.3835, 0.5808, 0.7118], ["H", "2i", 0.4148, 0.1892, 0.9525], ["H", "2i", 0.4428, 0.8578, 0.4748], ["H", "2i", 0.4808, 0.5246, 0.9074], ["H", "2i", 0.5093, 0.0601, 0.2964]], "relaxed_in": "r²SCAN+rVV10", "starting_structure": "a measured one from the Crystallography Open Database"}, "values": {"sites": {"Sb1": {"isomer_shift_mm_per_s": -0.71, "quadrupole_coupling_mm_per_s": 11.32, "Vzz_1e21_V_per_m2": -25.8, "asymmetry": 0.16, "Vzz_axis": "at 54° to its shortest bond (to C)"}, "Sb2": {"isomer_shift_mm_per_s": -0.69, "quadrupole_coupling_mm_per_s": 11.41, "Vzz_1e21_V_per_m2": -26.0, "asymmetry": 0.14, "Vzz_axis": "at 53° to its shortest bond (to C)"}}, "mean_isomer_shift_mm_per_s": -0.7}, "ground_state": {"method": "r²SCAN+rVV10", "program": "dft", "energy_above_hull_meV_per_atom": 109, "magnetic_order": "none"}, "notes_on_the_results": {"notes": ["By Löwdin's projections, Sb1's valence shell holds 1.65 s and 2.94 p electrons, of which the p orbital along the axis of Vzz holds 1.21 electrons, and the two across it 0.86 each on average; Sb2's valence shell holds 1.65 s and 2.94 p electrons, of which the p orbital along the axis of Vzz holds 1.21 electrons, and the two across it 0.86 each on average. These counts move charge from anions to cations, so they compare only between sites with like neighbours, and to about 0.03 electron. In our tests such counts followed large changes of a gradient, but not always those of about 10%. In a few test crystals an s electron was worth about −19 mm/s of shift, and a p electron +1.", "The remaining notes are on the crystal's structure and ground state.", "Its volume ends 6% smaller than in the measured structure from which it began. The calculation leaves out thermal and zero-point expansion.", "In our tests on crystals of molecules, so narrow a gap in r²SCAN+rVV10 was typically 25 to 40% narrower than HSE06's, which may itself be too narrow."]}, "run_times": {"this_property": ["r²SCAN+rVV10 single point with electric field gradients (60 atoms, 72 k-points): 23 s on 16 vCPUs (AMD EPYC).", "r²SCAN+rVV10 single point (60 atoms, 72 k-points): 49 s on 16 vCPUs (AMD EPYC).", "Together these used 19 vCPU-minutes."]}}